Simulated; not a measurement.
{"formula": "C14H13Ag2NO5P2", "space_group": "P-1", "property": "band gap under pressure", "method": {"name": "r²SCAN+rVV10, from cells of slightly less and more volume with the shape and atoms relaxed, at 0 K", "program": "dft", "known_error": "In our tests of r²SCAN on nine mostly stiff crystals without moments, the gap's dE/d ln V was on average 1.0 eV from the measured one and its dE/dP 7 meV per GPa, though a soft crystal's error per GPa can be many times that."}, "notes": ["The remaining notes are on the crystal's structure and ground state.", "r²SCAN+rVV10 puts Cu's and Ag's filled d levels too high, so such a compound's gap is typically 0.6 to 1.1 eV too narrow, and can close."], "caution": "Some of these results are doubtful; see the notes after them.", "values": {"gap_slope_with_pressure_meV_per_GPa": null, "gap_slope_with_log_volume_eV": null, "least_direct_gap_slope_with_log_volume_eV": null, "hydrostatic_bulk_modulus_GPa": null}, "structure": {"cell": {"a": 5.807, "b": 10.892, "c": 12.771, "alpha": 82.4, "beta": 85.63, "gamma": 85.89}, "sites": [["Ag", "2i", 0.1865, 0.4695, 0.4218], ["Ag", "2i", 0.2566, 0.7054, 0.479], ["C", "2i", 0.0273, 0.3289, 0.1255], ["C", "2i", 0.0689, 0.7058, 0.0484], ["C", "2i", 0.0906, 0.2871, 0.0284], ["C", "2i", 0.1773, 0.0866, 0.7305], ["C", "2i", 0.1997, 0.6243, 0.8536], ["C", "2i", 0.2462, 0.9686, 0.7775], ["C", "2i", 0.2629, 0.1487, 0.4092], ["C", "2i", 0.2612, 0.017, 0.439], ["C", "2i", 0.2928, 0.6564, 0.0287], ["C", "2i", 0.3161, 0.1858, 0.7325], ["C", "2i", 0.3586, 0.6173, 0.9311], ["C", "2i", 0.4086, 0.9521, 0.1701], ["C", "2i", 0.4519, 0.9496, 0.8282], ["C", "2i", 0.4744, 0.8344, 0.2191], ["P", "2i", 0.2217, 0.3356, 0.6692], ["P", "2i", 0.2979, 0.5782, 0.7276], ["O", "2i", 0.0376, 0.6589, 0.3361], ["O", "2i", 0.1234, 0.627, 0.6478], ["O", "2i", 0.2893, 0.4266, 0.7495], ["O", "2i", 0.3594, 0.3654, 0.564], ["O", "2i", 0.4554, 0.3922, 0.2975], ["N", "2i", 0.2587, 0.9113, 0.4634], ["H", "2i", 0.018, 0.7382, 0.124], ["H", "2i", 0.0143, 0.1027, 0.6933], ["H", "2i", 0.1515, 0.3252, 0.1855], ["H", "2i", 0.1037, 0.1848, 0.3724], ["H", "2i", 0.1383, 0.8916, 0.7764], ["H", "2i", 0.2653, 0.2491, 0.0117], ["H", "2i", 0.2775, 0.1949, 0.4792], ["H", "2i", 0.2483, 0.9671, 0.1305], ["H", "2i", 0.3624, 0.7586, 0.2206], ["H", "2i", 0.4101, 0.1718, 0.3537], ["H", "2i", 0.4167, 0.6483, 0.089], ["H", "2i", 0.5025, 0.8576, 0.866], ["H", "2i", 0.5344, 0.5813, 0.9144]], "relaxed_in": "r²SCAN+rVV10", "starting_structure": "a measured one from the Crystallography Open Database"}, "ground_state": {"method": "r²SCAN+rVV10", "program": "dft", "energy_above_hull_meV_per_atom": 198, "band_gap_eV": 2.89, "magnetic_order": "none"}, "notes_on_the_results": {"notes": ["Under pressure the structure rearranges, with atoms moving by up to 0.17 Å, so the numbers that follow may be far off, and don't count as results. With 2% less and more volume (steps of 0.02 in ln V), and the shape and atoms relaxed, the pressure changes by +0.28 and −0.25 GPa, which is a bulk modulus of 13.1 GPa. Each 1% of volume changes a by 0.69%, b by 0.42% and c by −0.13%, and the angles too. The r²SCAN+rVV10 gap changes by −38 meV when squeezed and by +41 meV when stretched, so dE/d ln V is 1.98 eV and dE/dP is −151.4 meV per GPa. The least direct gap changes by −53 meV when squeezed and by +57 meV when stretched, so its dE/d ln V is 2.75 eV and its dE/dP is −209.5 meV per GPa.", "The remaining notes are on the crystal's structure and ground state.", "The crystal's relaxation moved far from the starting structure.", "Its volume ends 6% smaller than in the measured structure from which it began. The calculation leaves out thermal and zero-point expansion."]}, "run_times": {"this_property": ["r²SCAN+rVV10 relaxation in a fixed cell, 11 runs (74 atoms, 60 k-points): from 48 s (1 step) to 4.9 min (9 steps) on 16 vCPUs, summing to 30 min.", "r²SCAN+rVV10 single point with band energies, 3 runs (74 atoms, 16 k-points): from 27 s to 43 s (both of those: bands at 41 k-points) on 16 vCPUs (Intel Xeon), summing to 1.8 min.", "Together these used 8.6 vCPU-hours."]}}